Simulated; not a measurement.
{"formula": "SrY4Rh5", "space_group": "P4/mmm", "property": "relaxed structure and formation energy", "method": {"name": "r²SCAN", "program": "dft", "known_error": "On alloys and other crystals with few anions or none in our tests, it missed measured formation enthalpies by 0.05 eV per atom and volumes by 1.5% on average. Its competing phases and elements may have used any of our builds. Put on one zero, their energies agreed within 0.13 meV per atom in nine of ten, but about one magnetic run in fifty ended in another state."}, "notes": ["A learned potential took the relaxation's first steps, and DFT finished it. No distortion of lower symmetry was looked for, except any that an order of spins or orbitals brings, so the crystal may be unstable against one.", "The hull is built from a list of measured and predicted phases of these elements, in the same method. Most of those were relaxed by a learned potential and then loosely by DFT, which in a few left the potential's cell as it was.", "In our tests the cohesive energies of 22 transition metals missed by 0.4 eV per atom on average, and a compound carries its elements' errors in proportion.", "The states at the Fermi level are averaged over about 0.1 eV.", "A label such as Y1 counts that element's sites, in the structure's order.", "The formation energy is relative to fcc Sr (ferromagnetic in r²SCAN, unlike the real metal; the moments lower that metal by about 8 meV per Sr atom), hcp Y (ferromagnetic in r²SCAN, unlike the real metal; the moments lower that metal by about 40 meV per Y atom) and fcc Rh.", "Our list of phases has no other structure of this formula, so none was compared."], "values": {"formation_energy_eV_per_atom": -0.733, "energy_above_hull_meV_per_atom": 32, "cohesive_energy_eV_per_atom": 5.28, "band_gap_eV": 0.0, "states_at_fermi_level_per_eV_per_atom": 0.43, "unenhanced_sommerfeld_coefficient_mJ_per_K2_per_mol_of_atoms": 1.01, "density_g_per_cm3": 7.73, "volume_Å3_per_atom": 20.58, "magnetic_order": "none", "dimensions_of_bonding": 3, "is_polar": false, "nearest_neighbours_Å": {"Y–Rh": 2.85, "Sr–Rh": 3.2}, "neighbours": {"Sr": "8 Rh at 3.20 Å, 4 Sr at 3.44 Å and 2 Y at 3.58 Å", "Y1": "8 Rh (4 at 2.85 and 4 at 3.00 Å), 5 Y (1 at 3.42 and 4 at 3.44 Å) and 1 Sr at 3.58 Å", "Y2": "8 Rh (4 at 2.94 and 4 at 2.97 Å) and 6 Y (1 at 3.40, 1 at 3.42 and 4 at 3.44 Å)", "Rh1": "8 Y at 2.97 Å and 6 Rh (2 at 3.35 and 4 at 3.44 Å)", "Rh2": "4 Y at 2.85 Å, 4 Sr at 3.20 Å and 5 Rh (1 at 3.26 and 4 at 3.44 Å)", "Rh3": "8 Y (4 at 2.94 and 4 at 3.00 Å) and 6 Rh (1 at 3.26, 1 at 3.35 and 4 at 3.44 Å)"}, "lowest_mixture_of_other_formulas": [{"formula": "YRh", "space_group": "Pm-3m", "share_of_atoms": 0.633, "formation_energy_eV_per_atom": -0.874, "structure_is_from": "the Materials Project"}, {"formula": "YRh2", "space_group": "Fd-3m", "share_of_atoms": 0.25, "formation_energy_eV_per_atom": -0.774, "structure_is_from": "the Materials Project"}, {"formula": "Sr6Rh", "space_group": "Pnma", "share_of_atoms": 0.117, "formation_energy_eV_per_atom": -0.149, "structure_is_from": "Alexandria"}], "energy_above_that_mixture_meV_per_atom": 32}, "structure": {"cell": {"a": 3.439, "c": 17.396}, "sites": [["Sr", "1a", 0, 0, 0], ["Y", "2g", 0, 0, 0.2058], ["Y", "2g", 0, 0, 0.4022], ["Rh", "1d", 0.5, 0.5, 0.5], ["Rh", "2h", 0.5, 0.5, 0.1199], ["Rh", "2h", 0.5, 0.5, 0.3073]], "relaxed_in": "r²SCAN", "before_relaxation": {"source": "a calculated one from the Alexandria database", "space_group": "P4/mmm", "cell": {"a": 3.45, "c": 17.626}, "sites": [["Sr", "1a", 0, 0, 0], ["Y", "2g", 0, 0, 0.207], ["Y", "2g", 0, 0, 0.4025], ["Rh", "1d", 0.5, 0.5, 0.5], ["Rh", "2h", 0.5, 0.5, 0.1193], ["Rh", "2h", 0.5, 0.5, 0.3072]]}}, "notes_on_the_results": {"notes": ["No lower state came from starting with parallel or opposed spins."]}, "run_times": {"relaxation_and_ground_state": ["The learned potential PET-MAD, first guess at the structure, which DFT may not use (10 atoms): 13 s on 4 vCPUs (AMD EPYC).", "r²SCAN single point, 12 runs: from 12 s (10 atoms, 162 k-points, light settings) to 43 s (10 atoms, 162 k-points, spin-polarised, light settings) on 4 vCPUs, summing to 5.1 min.", "r²SCAN single point (20 atoms, 100 k-points, spin-polarised, light settings): 13 s on 16 vCPUs (AMD EPYC).", "r²SCAN relaxation (10 atoms, 256 k-points, 4 steps): 9 s on 16 vCPUs (AMD EPYC).", "r²SCAN single point with band energies (10 atoms, 256 k-points, bands at 126 k-points): 12 s on 16 vCPUs (AMD EPYC).", "Together these used 30 vCPU-minutes."]}}